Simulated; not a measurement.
{"formula": "La5Ni2Al3", "space_group": "Cmcm", "property": "surface energy and work function", "of": {"face": "(1 0 0)", "termination": "La, with Al at 1.01 Å beneath it as cut"}, "method": {"name": "r²SCAN on a slab", "program": "dft", "known_error": "In our r²SCAN tests, work functions were 0.2 eV too low on average and up to 0.7 (37 faces of 16 crystals), and five elements' mean surface energies within 21% of measurement; compounds' are untested."}, "notes": ["The surface stress is rough: in our test on one face of a metal, it went from 0.8 to 1.9 N/m with the mesh and the thickness.", "The cut breaks 22.3 La–La (3.57 to 4.17 Å) and 16.7 La–Al (3.27 to 3.71 Å) bonds per nm², for the two new faces together.", "The slab is bare and stoichiometric. A learned potential (PET-OMat) chose its cut and starting positions, from which r²SCAN relaxed it. A reconstruction may have been missed, and no other thickness was tried."], "values": {"surface_energy_J_per_m2": 0.97, "work_function_eV": 2.46, "tensile_surface_stress_averaged_over_directions_N_per_m": 0.6, "outer_atoms_move_out_from_slab_middle_A": {"La": -0.1}}, "structure": {"cell": {"a": 14.283, "b": 6.885, "c": 10.439}, "sites": [["La", "4c", 0, 0.1051, 0.25], ["La", "8e", 0.3751, 0, 0], ["La", "8g", 0.2168, 0.7552, 0.25], ["Ni", "8f", 0, 0.1699, 0.5606], ["Al", "4c", 0, 0.6209, 0.25], ["Al", "8e", 0.1459, 0, 0]], "relaxed_in": "r²SCAN", "starting_structure": "a calculated one from the Materials Project", "slab": {"atoms": 40, "thickness_A": 14.3, "surface_cell": {"a": 6.89, "b": 10.44, "gamma": 90.0}}}, "ground_state": {"method": "r²SCAN", "program": "dft", "energy_above_hull_meV_per_atom": 3, "magnetic_order": "none"}, "run_times": {"this_property": ["The learned potential PET-OMat, first guess at the structure, which DFT may not use (20 atoms): 8 s on 4 vCPUs (AMD EPYC).", "The learned potential PET-OMat, screening and relaxations of candidate slabs, 3 runs (at most 112 atoms): from 33 s (1 face) to 6.1 min (14 faces) on 16 vCPUs (AMD EPYC), summing to 7.7 min.", "r²SCAN relaxation in a fixed cell, 3 runs (cell with vacuum): from 55 s (20 atoms, 36 k-points, 5 steps) to 96 s (40 atoms, 24 k-points, 5 steps) on 16 vCPUs (AMD EPYC), summing to 4.1 min.", "r²SCAN single point, 6 runs: from 31 s (20 atoms, 448 k-points) to 1.8 min (40 atoms, 48 k-points, cell with vacuum) on 16 vCPUs (AMD EPYC), summing to 7.0 min.", "Together these used 5.0 vCPU-hours.", "These runs were for 3 cuts of its faces together."]}}